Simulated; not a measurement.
{"formula": "La3RhGa3", "space_group": "C2/m", "property": "orbital make-up of the electronic states", "method": {"name": "r²SCAN, with Löwdin's projections of the states", "program": "our DFT code", "known_error": "In our tests on 61 crystals, our DFT code and VASP agreed within 0.05 eV on a centre and 1 point on a share nine times in ten, but another choice of orbitals often changes a share by 10 to 60% of itself, and typically moves a centre by 0.1 eV, or by 0.3 for an early metal's d and 0.7 for a metal's p."}, "notes": ["Our DFT code projects the states on free atoms' orbitals, made orthogonal by Löwdin's method, and our own script averages over energy, so counts and shares are approximate.", "A shell's centre is the mean energy of the middle 80% of its filled states, over all its element's atoms, and its marks are the means around their 10% and 90% points. Its count includes its share of the bonds, so a formally empty shell has one too.", "Energies are from the Fermi level, and states are counted down to −12 eV, or −17 for La 5d, Ga 4s and Ga 4p. A shell may have gaps between its marks, so its centre is a mean and needn't be a level. Weight in a distant band can pull a mark far out, and the centre too.", "Densities of states are of both spins, and are converged to about 5%, except beside narrow peaks and in dips. Those at the Fermi level are averaged over about 0.1 eV, so beside a steep edge they take in its tail.", "The rest of the states lies in shells that aren't named, such as most elements' outer s, or in no orbital, as between the atoms. Most metals' empty p shells aren't projected on, so their neighbours' counts and shares take in part of that weight.", "The d shell of La is wide enough to take in part of the neighbours' states, so its weight in the filled states and at the Fermi level can be too high.", "The f shell of La is empty in the free atom, so its count is mixed in from other states, and its weight in the filled states and at the Fermi level depends much on the projection."], "values": {"filled_shells": {"La 5d": {"electrons_per_atom": 2.1, "centre_eV": -1.77, "lower_mark_eV": -5.7, "upper_mark_eV": -0.3}, "La 4f": {"electrons_per_atom": 0.2, "centre_eV": -1.24, "lower_mark_eV": -3.8, "upper_mark_eV": -0.2}, "Rh 4d": {"electrons_per_atom": 8.3, "centre_eV": -2.43, "lower_mark_eV": -3.6, "upper_mark_eV": -1.3}, "Ga 4s": {"electrons_per_atom": 1.1, "centre_eV": -6.13, "lower_mark_eV": -7.6, "upper_mark_eV": -3.0}, "Ga 4p": {"electrons_per_atom": 2.1, "centre_eV": -1.79, "lower_mark_eV": -4.9, "upper_mark_eV": -0.3}}, "states_at_the_fermi_level_per_eV_per_atom": 0.71, "mean_states_per_eV_per_atom_in_ranges_from_the_fermi_level": {"−1.5 to 0 eV": 0.79, "−0.3 to 0 eV": 0.7, "0 to 0.3 eV": 0.76, "0 to 1.5 eV": 0.77}, "shares_at_the_fermi_level_percent": {"La 5d": 44, "Ga 4p": 33, "Rh 4d": 8, "La 4f": 5, "Ga 4s": 2, "the rest": 8}, "states_at_the_fermi_level_per_eV_per_atom_of_its_element": {"La 5d": 0.74, "La 4f": 0.09, "Rh 4d": 0.41, "Ga 4s": 0.029, "Ga 4p": 0.54}}, "structure": {"cell": {"a": 11.204, "b": 4.459, "c": 14.719, "beta": 107.12}, "sites": [["La", "4i", 0.015, 0, 0.3859], ["La", "4i", 0.1121, 0, 0.9206], ["La", "4i", 0.2315, 0, 0.2376], ["Rh", "4i", 0.2604, 0, 0.6169], ["Ga", "4i", 0.3241, 0, 0.4639], ["Ga", "4i", 0.4024, 0, 0.9252], ["Ga", "4i", 0.4698, 0, 0.7662]], "relaxed_in": "r²SCAN", "starting_structure": "a calculated one from the Alexandria database"}, "ground_state": {"method": "r²SCAN", "program": "our DFT code", "energy_above_hull_meV_per_atom": 46, "magnetic_order": "none"}, "notes_on_the_results": {"notes": ["Within 1.5 eV of the Fermi level the density of states, per eV and atom and averaged over about 0.1 eV, is highest (1.14) at +0.45 eV. It stays above half of that from −2.98 to +1.13 eV, which reaches beyond those 1.5 eV. Within 1.5 eV of the Fermi level it is lowest (0.41) at +1.20 eV."]}, "run_times": {"this_property": ["Our DFT code, r²SCAN single point with density of states (14 atoms, 9×9×9 k-mesh, 16×16×16 k-mesh for the density of states): 5.0 min on 16 vCPUs (AMD EPYC)."]}}